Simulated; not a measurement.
{"formula": "RbV2Br6", "space_group": "C2/m", "property": "band gap", "method": {"name": "HSE06, without phonons or spin–orbit coupling", "program": "dft", "known_error": "In our tests on 44 magnetic insulators of 3d metals, HSE06 missed the measured gap, mostly an edge of absorption, by 0.7 eV on average, and was usually too wide."}, "notes": ["HSE06 can hold up moments and open a false gap in a compound that is really a metal, as many with one d electron or a mixed valence are.", "Coordinates of k are in the reciprocal axes of the conventional cell.", "The remaining notes are on the crystal's structure and ground state.", "r²SCAN+U+rVV10 can choose the wrong magnetic order, or give one to a crystal that really has none.", "With a U, an order of the d orbitals can distort a crystal far more than it really does."], "caution": "Some of these results are doubtful; see the notes after them.", "structure": {"cell": {"a": 6.68, "b": 11.587, "c": 7.568, "beta": 90.44}, "sites": [["Rb", "2a", 0, 0, 0], ["V", "4h", 0, 0.3329, 0.5], ["Br", "4i", 0.373, 0, 0.3018], ["Br", "8j", 0.183, 0.1827, 0.6947]], "relaxed_in": "r²SCAN+U+rVV10 (U = 1 eV on V)", "starting_structure": "a calculated one from the Alexandria database"}, "values": {"band_gap_eV": 1.14, "gap_type": "direct", "valence_top_at": "zone-boundary point k = (0, 1, 0)", "conduction_bottom_at": "zone-boundary point k = (0, 1, 0)", "least_direct_gap_eV": 1.14, "sizes_of_the_largest_moments_within_atomic_spheres_μB": {"V": 2.53}}, "ground_state": {"method": "r²SCAN+U+rVV10", "program": "dft", "energy_above_hull_meV_per_atom": 43, "band_gap_eV": 0.0, "magnetic_order": "ferromagnetic", "kind_of_order_is_decided_in_this_method": false}, "notes_on_the_results": {"notes": ["Both edges belong to the majority spin.", "The valence bands are as high at a point near k = (0.5, 0, 0), to within 0.01 eV.", "HSE06's state is the lower of two that were found with the d or f orbitals filled differently, by 16 meV per atom.", "The structure was relaxed as a metal's, since r²SCAN+U+rVV10 leaves it no gap.", "The remaining notes are on the crystal's structure and ground state.", "The crystal's structure is within 0.1 Å of space group P-31m.", "The crystal's relaxation began in space group P-31m with 9 atoms in the primitive cell, and didn't keep that symmetry.", "The magnetic order is undecided, since the lowest states are too close to rank with confidence.", "The crystal comes out as a metal with its U, which suits insulators: a U favours moments, and an order of charges or orbitals that would open a gap can be missed."]}, "run_times": {"this_property": ["HSE06 single point with band energies, 3 runs (9 atoms, 48 k-points, spin-polarised): from 48 s to 2.1 min (both of those: bands at 7 k-points) on 16 vCPUs (Intel Xeon), summing to 3.9 min.", "PBEsol+U single point, 2 runs (9 atoms, 12 k-points, spin-polarised): 9 to 15 s each on 4 vCPUs (Intel Xeon).", "PBEsol+U search for the lowest filling of the orbitals (9 atoms, 12 k-points, spin-polarised, light settings): 1.9 min on 4 vCPUs (Intel Xeon).", "Together these used 72 vCPU-minutes."]}}